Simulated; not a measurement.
{"formula": "MgPd5As", "space_group": "P4/mmm", "property": "Bader charges", "method": {"name": "r²SCAN, with Bader's analysis of the density", "program": "our DFT code", "known_error": "In our tests on over 100 crystals, our DFT code's and VASP's mean charges of an element differed by 0.01 e in the median, and by about 0.3 e at most, in perchlorates, where our DFT code's match a calculation with all the electrons."}, "notes": ["Sites are numbered by element in the order of the structure's list, and are given only where an element's atoms differ by 0.05 e or more.", "A Bader charge is not an oxidation state: in a salt it's usually smaller, and in an alloy it also counts how the atoms share the space.", "Our own script averages the atoms' charges, and gives any maximum of the density on a bond between two like atoms of a non-metal or metalloid to those atoms.", "Electrons between the atoms, as in an electride, count as an atom's unless the density has a maximum there."], "structure": {"cell": {"a": 3.972, "c": 6.982}, "sites": [["Mg", "1a", 0, 0, 0], ["Pd", "1c", 0.5, 0.5, 0], ["Pd", "4i", 0, 0.5, 0.285], ["As", "1d", 0.5, 0.5, 0.5]], "relaxed_in": "r²SCAN", "starting_structure": "a calculated one from the Alexandria database"}, "values": {"mean_charges_e": {"Mg": 1.62, "Pd": -0.36, "As": 0.2}, "charges_of_unlike_sites_e": {"Pd1": -0.57, "Pd2": -0.31}, "mean_basin_volumes_Å3": {"Mg": 5.5, "Pd": 18.1, "As": 14.0}}, "ground_state": {"method": "r²SCAN", "program": "our DFT code", "energy_above_hull_meV_per_atom": 0, "magnetic_order": "none"}, "run_times": {"this_property": ["Our DFT code, r²SCAN single point with Bader charges (7 atoms, 810 k-points): 18 s on 4 vCPUs (Intel Xeon)."]}}